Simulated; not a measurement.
{"formula": "Tl3Pr2AcS6", "space_group": "C2/m", "property": "band gap", "method": {"name": "HSE06, without phonons or spin–orbit coupling, but for the values that name the coupling", "program": "our DFT code", "known_error": "In our tests on six semiconductors with 4f electrons in the core, HSE06's gap was narrower than the measured one, mostly an edge of absorption, by 0.35 eV on average and by up to 0.6."}, "notes": ["Real 4f levels can lie within the gap, and absorb light below it.", "Coordinates of k are in the reciprocal axes of the conventional cell.", "The remaining notes are on the crystal's structure and ground state.", "Pr is calculated as trivalent, with its 4f electrons held in the core, so their moment and levels are left out. Its PAW file is pslibrary's, regenerated with an added f projector that was set by agreement with VASP.", "The ground state's values with spin–orbit coupling are our DFT code's without it, plus the changes that VASP finds in r²SCAN, since our DFT code can't add it with our PAW files that hold 4f electrons in the core."], "values": {"band_gap_eV": 2.38, "gap_type": "indirect", "valence_top_at": "zone-boundary point k = (0, 0, 0.5)", "conduction_bottom_at": "zone-boundary point k = (0.5, 0.5, −0.5)", "least_direct_gap_eV": 2.86, "least_direct_gap_at": "zone-boundary point k = (0, 0, 0.5)", "band_gap_with_spin_orbit_eV": 2.37, "least_direct_gap_with_spin_orbit_eV": 2.73}, "structure": {"cell": {"a": 7.38, "b": 12.773, "c": 7.784, "beta": 108.39}, "sites": [["Tl", "2a", 0, 0, 0], ["Tl", "4g", 0, 0.3337, 0], ["Pr", "4h", 0, 0.1666, 0.5], ["Ac", "2d", 0, 0.5, 0.5], ["S", "4i", 0.2263, 0, 0.7091], ["S", "8j", 0.2423, 0.3282, 0.7119]], "relaxed_in": "r²SCAN+rVV10", "starting_structure": "a calculated one from the Alexandria database"}, "ground_state": {"method": "r²SCAN+rVV10", "program": "our DFT code", "energy_above_hull_meV_per_atom": 17, "band_gap_eV": 1.97, "band_gap_with_spin_orbit_eV": 1.96, "magnetic_order_without_4f_moments": "none"}, "notes_on_the_results": {"notes": ["The gap with spin–orbit coupling is HSE06's, less the 0.01 eV that the coupling takes from the gap in VASP's r²SCAN on this structure. That is only an estimate. The least direct gap with it is estimated in the same way. The coupling can't be added in our DFT code, since our PAW files with 4f electrons in the core are only scalar-relativistic."]}, "run_times": {"this_property": ["Our DFT code, HSE06 single point with band energies (12 atoms, 3×3×3 k-mesh, bands at 7 k-points): 7.4 min on 16 vCPUs (Intel Xeon)."]}}